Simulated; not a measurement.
{"material": "amorphous SiO₂/largely crystalline HfO₂ with an oxide layer of 50% Nb and 50% Tl", "family": "dipole layers between amorphous silica and largely crystalline hafnia", "design": {"dopant": "Nb", "codopant": "Tl", "share": 50}, "added_cations_1e14_per_cm2": {"Nb": 3.63, "Tl": 3.63}, "method": "Learned potentials made this structure. NEP89 quenched the two films, and PET-MAD relaxed them, and then, with every mass set to 25 u, melted the middle of the stack at 5000 K, held it at 3200 K for 4.5 ps, cooled it to 1400 K in 9 ps and then to 100 K, and relaxed it. r²SCAN at 500 eV (PAW, Γ point, dipole correction) then relaxed it for up to 12 steps, towards 0.12 eV/Å. Atoms tagged 0 stayed where the potentials put them, and those tagged 2 moved as one body. The undoped stacks' and crystalline oxides' values were calculated beforehand in the DFT code, with the same PAW files. A threshold shift is the vacuum step of a blank, which is the same stack with a layer of HfO₂, less this stack's.", "check_against_measurements": "This method missed its check: for six elements, differences between mean shifts were 0.32 V off, where 0.25 was allowed and predicting no change gives 0.44. That supports a large change's direction, and not its size. The other quantities are unchecked. No measured shift was compared for Nb. No measured shift was compared for Tl.", "limits": "There is no silicon channel, gate metal or fixed charge, and the layer was put at the interface by hand. The potentials have no explicit long-range electrostatics. PET-MAD's energies favour large dipoles more than r²SCAN's do, so it probably exaggerates differences between layers. The slab's free faces can set its gap. The melt's height is fixed by an assumed volume for each oxide, which the added thickness mostly repeats.", "note": "This is one small glass. Its step scatters from glass to glass by 0.6 to 1.2 V, depending on the layer, so only the mean of many is a prediction. A state's shares are as the DFT code divides it among the atoms, and another division would give other shares.", "zero_of_the_shifts": "The blank only adds HfO₂ to HfO₂, which should shift nothing, yet its vacuum step lies 0.26 ± 0.05 V from that of the stack with no layer, for an unknown cause. So the zero of these shifts is unsure by about that much, and those from the blank were mostly more negative than the measured ones.", "threshold_shift_of_all_cells_V": {"mean": -0.577, "standard_error": 0.077, "cells": 125, "mean_from_the_stack_with_no_layer": -0.313}, "r2SCAN": {"vacuum_step_hafnia_less_silica_eV": 1.398, "slab_gap_eV": 0.739, "highest_filled_state_shares": {"O": 0.6, "Si": 0.01, "Hf": 0.04, "Nb": 0.01, "Tl": 0.34}, "lowest_empty_state_shares": {"O": 0.31, "Si": 0.01, "Hf": 0.0, "Nb": 0.67, "Tl": 0.0}, "threshold_shift_V": -2.815, "largest_force_left_eV_per_angstrom": 0.559, "dopants": {"Nb": {"effective_coordination_number": 3.86, "oxygen_bond_angstrom": 1.864, "share_of_its_oxygens_on_Si": 0.38, "share_of_its_oxygens_on_Hf": 0.23}, "Tl": {"effective_coordination_number": 4.32, "oxygen_bond_angstrom": 2.68, "share_of_its_oxygens_on_Si": 0.58, "share_of_its_oxygens_on_Hf": 0.47}}, "Si_O_Si_bridges": 43, "oxygens_on_one_Si": 10, "O_O_bonds": 0}, "structure_from_the_learned_potentials": {"cell_angstrom": [10.5, 10.5, 30.0], "elements": "O O O O O O Si O O O O O Si Si O O Si O O Si O O Si Si O O O Si O Si Si O O O O O Si O O O Si O O Si Si Si O Si Si Si Si Si O O Si Si O O O O O Si O O Si O O O O O O O Hf O Hf Hf O Hf Hf Hf O Hf O O O O O O O Hf Hf O Hf Hf O O O O Hf O O O Hf O O O O Hf O O O O O Hf O O O Hf Hf Hf O Hf O O O Hf Hf O O O O O O O O O O Hf Hf O O O Hf O Nb O O O Nb O O O Tl O O Tl Tl Nb O Nb O Tl O O", "tags": "11011101000011110100001111110101011001101010001011111001111110011000000121112121222212212121211121221121211211122111211112222122112212222121112211111111111111111111", "positions_angstrom": [[8.602, 4.834, 9.915], [5.36, 7.55, 13.879], [5.738, 10.232, 6.58], [6.73, 0.579, 15.017], [2.723, 5.15, 13.702], [4.676, 1.314, 10.796], [6.43, 6.566, 7.808], [10.041, 6.119, 11.819], [1.25, 0.537, 7.693], [0.655, 1.933, 5.572], [3.642, 8.702, 7.018], [6.142, 5.999, 9.33], [5.198, 8.615, 12.654], [5.015, 6.671, 10.353], [10.062, 1.343, 9.386], [4.037, 1.124, 15.056], [0.728, 7.141, 8.209], [2.278, 1.869, 9.718], [9.621, 7.134, 5.662], [8.644, 1.46, 8.547], [10.139, 5.967, 7.966], [3.02, 0.403, 5.9], [4.08, 4.795, 12.853], [9.954, 9.512, 12.968], [6.499, 1.739, 12.703], [9.776, 8.714, 11.553], [6.385, 9.672, 12.837], [1.901, 5.126, 15.162], [0.461, 9.756, 5.467], [5.276, 0.39, 15.766], [0.999, 1.764, 8.73], [4.284, 5.694, 11.48], [2.16, 6.698, 7.557], [0.839, 7.296, 9.792], [6.219, 3.63, 11.033], [4.944, 6.432, 7.094], [1.363, 0.512, 6.076], [7.713, 2.359, 9.503], [9.991, 8.368, 14.14], [7.773, 0.113, 8.321], [3.456, 0.724, 9.91], [8.379, 9.39, 6.15], [5.543, 7.904, 11.254], [7.14, 9.61, 7.208], [4.124, 10.233, 6.957], [3.674, 7.267, 7.729], [10.378, 1.75, 18.932], [10.28, 2.947, 6.557], [0.297, 7.452, 11.294], [7.15, 0.446, 13.448], [2.274, 9.356, 12.131], [7.773, 3.57, 10.562], [5.14, 0.972, 17.254], [0.056, 8.493, 7.614], [9.87, 8.713, 6.161], [5.37, 2.435, 11.746], [1.004, 10.163, 12.875], [1.693, 7.84, 12.054], [4.071, 3.217, 12.39], [2.131, 3.666, 15.841], [0.731, 4.04, 10.721], [9.252, 5.818, 6.61], [8.962, 2.128, 7.095], [3.723, 9.268, 12.858], [9.822, 4.672, 11.052], [9.746, 4.379, 5.966], [3.961, 7.389, 9.324], [6.796, 8.162, 7.871], [7.65, 5.815, 7.016], [4.055, 0.388, 8.451], [0.745, 3.134, 7.873], [2.648, 10.042, 10.693], [5.273, 6.786, 23.003], [8.753, 6.971, 20.772], [5.383, 0.543, 19.262], [8.686, 5.776, 18.964], [5.272, 2.902, 24.476], [7.017, 3.245, 20.381], [3.522, 4.198, 24.106], [7.069, 8.413, 20.378], [1.773, 2.902, 24.478], [7.024, 9.449, 24.104], [0.023, 0.419, 22.718], [7.022, 2.948, 22.522], [7.662, 6.103, 14.372], [5.275, 8.154, 24.474], [5.272, 0.094, 24.528], [3.431, 2.062, 18.765], [3.521, 2.947, 22.521], [5.346, 5.796, 19.127], [3.523, 9.448, 24.104], [8.773, 1.803, 20.938], [7.02, 4.198, 24.106], [3.457, 3.344, 20.339], [3.324, 10.009, 19.365], [1.833, 7.495, 20.819], [3.523, 0.42, 22.714], [5.11, 9.252, 16.012], [8.771, 6.784, 23.004], [0.026, 8.198, 22.517], [5.342, 7.005, 20.838], [7.127, 1.784, 19.031], [0.023, 9.446, 24.105], [6.981, 4.556, 18.702], [3.524, 5.671, 22.717], [1.769, 1.792, 20.823], [5.222, 1.844, 20.805], [1.772, 6.784, 23.002], [3.854, 7.236, 18.75], [5.387, 9.541, 20.658], [8.85, 4.33, 20.435], [8.773, 8.153, 24.475], [8.772, 0.095, 24.533], [8.766, 0.502, 19.415], [0.167, 5.18, 14.905], [3.71, 4.631, 18.632], [0.024, 2.946, 22.524], [0.023, 3.163, 20.396], [10.458, 8.168, 20.405], [1.734, 0.69, 19.032], [0.29, 9.737, 19.181], [5.274, 1.535, 23.003], [3.524, 8.197, 22.519], [1.772, 5.344, 24.529], [5.272, 5.344, 24.53], [3.317, 2.213, 16.654], [1.772, 1.534, 23.005], [8.774, 2.903, 24.478], [8.791, 9.508, 20.738], [10.176, 2.277, 15.695], [8.769, 5.344, 24.532], [7.021, 5.67, 22.716], [1.636, 4.331, 20.212], [7.026, 8.199, 22.518], [1.772, 8.152, 24.473], [7.025, 0.422, 22.716], [1.774, 0.093, 24.531], [3.694, 8.33, 20.406], [0.022, 4.198, 24.108], [8.977, 6.18, 16.76], [9.984, 4.176, 18.021], [5.261, 4.364, 20.604], [8.775, 1.535, 23.007], [0.02, 5.67, 22.718], [6.106, 7.769, 15.582], [5.015, 3.483, 16.243], [7.104, 9.848, 18.842], [7.86, 3.718, 15.744], [9.118, 6.857, 15.075], [5.746, 6.164, 16.541], [1.886, 0.89, 17.047], [7.064, 7.085, 18.822], [1.009, 2.532, 12.868], [7.835, 8.347, 15.65], [0.032, 6.777, 18.905], [1.993, 5.957, 18.381], [2.664, 4.478, 9.412], [6.19, 4.564, 15.512], [8.851, 3.53, 11.849], [9.715, 3.88, 16.221], [5.388, 4.827, 13.823], [10.208, 10.425, 16.314], [8.776, 0.139, 13.251], [2.176, 6.327, 16.162]]}, "structure_after_r2SCAN": {"cell_angstrom": [10.5, 10.5, 30.0], "elements": "O O O O O O Si O O O O O Si Si O O Si O O Si O O Si Si O O O Si O Si Si O O O O O Si O O O Si O O Si Si Si O Si Si Si Si Si O O Si Si O O O O O Si O O Si O O O O O O O Hf O Hf Hf O Hf Hf Hf O Hf O O O O O O O Hf Hf O Hf Hf O O O O Hf O O O Hf O O O O Hf O O O O O Hf O O O Hf Hf Hf O Hf O O O Hf Hf O O O O O O O O O O Hf Hf O O O Hf O Nb O O O Nb O O O Tl O O Tl Tl Nb O Nb O Tl O O", "tags": "11011101000011110100001111110101011001101010001011111001111110011000000121112121222212212121211121221121211211122111211112222122112212222121112211111111111111111111", "positions_angstrom": [[8.718, 4.904, 9.948], [5.4, 7.652, 13.737], [5.738, 10.232, 6.58], [7.017, 0.898, 14.904], [2.925, 5.197, 13.484], [4.709, 1.424, 10.715], [6.43, 6.566, 7.808], [10.168, 6.191, 11.853], [1.25, 0.537, 7.693], [0.655, 1.933, 5.572], [3.642, 8.702, 7.018], [6.142, 5.999, 9.33], [5.328, 8.773, 12.579], [5.097, 6.78, 10.353], [10.067, 1.306, 9.362], [4.457, 1.712, 15.1], [0.728, 7.141, 8.209], [2.29, 1.896, 9.682], [9.621, 7.134, 5.662], [8.644, 1.46, 8.547], [10.139, 5.967, 7.966], [3.02, 0.403, 5.9], [4.384, 4.876, 12.884], [10.137, 9.75, 12.865], [6.646, 1.75, 12.471], [9.93, 8.819, 11.526], [6.579, 9.73, 12.902], [2.47, 5.671, 15.055], [0.461, 9.756, 5.467], [5.595, 0.783, 15.752], [0.999, 1.764, 8.73], [4.559, 5.797, 11.519], [2.16, 6.698, 7.557], [0.872, 7.311, 9.784], [6.309, 3.72, 10.944], [4.944, 6.432, 7.094], [1.363, 0.512, 6.076], [7.789, 2.422, 9.496], [10.196, 8.737, 14.121], [7.773, 0.113, 8.321], [3.485, 0.785, 9.89], [8.379, 9.39, 6.15], [5.613, 8.113, 11.125], [7.14, 9.61, 7.208], [4.124, 10.233, 6.957], [3.674, 7.267, 7.729], [11.041, 2.541, 19.071], [10.28, 2.947, 6.557], [0.412, 7.525, 11.317], [7.338, 0.587, 13.359], [2.409, 9.462, 12.07], [7.878, 3.637, 10.567], [5.625, 1.257, 17.278], [0.056, 8.493, 7.614], [9.87, 8.713, 6.161], [5.483, 2.508, 11.653], [1.181, 10.367, 12.721], [1.829, 7.944, 12.026], [4.279, 3.31, 12.375], [2.803, 4.309, 15.943], [0.796, 4.062, 10.764], [9.252, 5.818, 6.61], [8.962, 2.128, 7.095], [3.88, 9.504, 12.745], [9.919, 4.725, 11.125], [9.746, 4.379, 5.966], [3.961, 7.389, 9.324], [6.796, 8.162, 7.871], [7.65, 5.815, 7.016], [4.055, 0.388, 8.451], [0.745, 3.134, 7.873], [2.728, 10.042, 10.578], [5.929, 7.567, 23.116], [9.373, 7.72, 20.962], [6.041, 1.239, 19.335], [9.301, 6.552, 19.124], [5.928, 3.683, 24.59], [7.656, 3.984, 20.482], [4.178, 4.979, 24.22], [7.712, 9.151, 20.485], [2.429, 3.684, 24.592], [7.68, 10.23, 24.217], [0.679, 1.2, 22.831], [7.678, 3.73, 22.635], [7.733, 6.608, 14.456], [5.931, 8.936, 24.587], [5.928, 0.876, 24.642], [4.061, 2.757, 18.828], [4.177, 3.729, 22.635], [5.991, 6.502, 19.288], [4.179, 10.23, 24.217], [9.387, 2.562, 21.048], [7.676, 4.98, 24.219], [4.151, 4.123, 20.421], [3.903, 10.724, 19.52], [2.449, 8.277, 20.875], [4.179, 1.202, 22.828], [5.224, 9.654, 15.744], [9.427, 7.566, 23.117], [0.682, 8.98, 22.631], [5.994, 7.764, 20.999], [7.748, 2.518, 19.088], [0.679, 10.227, 24.218], [7.608, 5.268, 18.828], [4.18, 6.452, 22.83], [2.415, 2.492, 20.963], [5.873, 2.59, 20.868], [2.428, 7.566, 23.115], [4.765, 8.088, 18.793], [6.031, 10.296, 20.733], [9.501, 5.085, 20.57], [9.429, 8.935, 24.588], [9.428, 0.876, 24.646], [9.422, 1.275, 19.538], [0.754, 5.663, 15.077], [4.49, 5.297, 18.795], [0.68, 3.727, 22.637], [0.701, 3.957, 20.537], [11.062, 8.933, 20.455], [2.372, 1.447, 19.21], [0.872, 10.538, 19.213], [5.93, 2.316, 23.117], [4.18, 8.979, 22.633], [2.428, 6.125, 24.642], [5.928, 6.126, 24.644], [3.889, 2.818, 16.778], [2.429, 2.316, 23.119], [9.43, 3.685, 24.592], [9.44, 10.279, 20.851], [10.748, 2.844, 16.012], [9.425, 6.125, 24.646], [7.677, 6.452, 22.83], [2.328, 5.023, 20.461], [7.682, 8.98, 22.632], [2.428, 8.934, 24.586], [7.681, 1.204, 22.829], [2.43, 0.875, 24.645], [4.336, 9.029, 20.467], [0.678, 4.98, 24.221], [9.369, 6.748, 16.794], [10.56, 4.921, 18.135], [5.956, 5.129, 20.845], [9.431, 2.317, 23.12], [0.676, 6.452, 22.832], [6.111, 8.058, 15.433], [5.765, 3.815, 16.546], [7.783, 10.585, 18.954], [8.429, 4.324, 15.725], [9.141, 7.503, 15.197], [6.063, 6.545, 16.524], [2.487, 1.502, 17.167], [7.698, 7.809, 18.948], [1.52, 2.756, 13.602], [7.835, 8.827, 15.685], [0.269, 7.864, 18.845], [2.647, 6.877, 18.012], [2.737, 4.498, 9.65], [6.676, 4.923, 15.549], [8.907, 3.603, 11.876], [10.282, 4.494, 16.388], [5.646, 4.886, 13.904], [11.215, 10.555, 16.555], [8.943, 0.354, 13.044], [3.183, 7.02, 15.42]]}, "run_times": ["melt and quench of 2 cells with the learned potential PET-MAD, 64 runs (164 atoms): 2,164 to 11,485 s each on 4 vCPUs (AMD EPYC, Intel Xeon).", "r²SCAN relaxation, 126 runs (164 atoms): 118 to 1,470 s each on 16 vCPUs (AMD EPYC, Intel Xeon).", "HSE06 single point, 4 runs (164 atoms): 446 to 1,003 s each on 16 vCPUs (AMD EPYC, Intel Xeon)."]}